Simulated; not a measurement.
{"film": "amorphous Ga₂O₃", "defect": "an oxygen vacancy", "method": "Plane-wave PAW DFT in VASP 6.6.1, with the potentials In_d, Ga_d_GW, Zn, O and H, at 450 eV, in a periodic amorphous cell of about 72 metal atoms, made self-consistent at the one k-point (¼, ¼, ¼). Each run begins with a rough one in PBEsol, which in a charged cell gives a BRMIX warning, as it starts from neutral atoms. Every run is a single point at a structure that r²SCAN relaxed in our DFT code, in a cell that a learned potential had quenched. A defect's structure is a minimum from a search about one site. It needn't be the lowest there, nor its charge the stable one. The cell has one defect for about 100 O, and a uniform background cancels any charge. Its O are matched to the perfect film's by the least movement, which also names any vacant site, and a distance from the defect is from the nearest of that site and its H. r²SCAN and LAK are meta-GGAs, and HSE06 is a screened hybrid. A quadrupole coupling, as NMR sees it, is C_Q = eQV_zz/h, where V_zz is the largest principal value in size of the electric field gradient at the nucleus, with the atoms at rest and no spin. η is that tensor's asymmetry, from 0 to 1, and near 1 the sign of C_Q means little. Q is 2.85783 for ²H, −25.58 for ¹⁷O, 772 for ¹¹⁵In, 107 for ⁷¹Ga and 122 for ⁶⁷Zn, in mb (Pyykkö, Mol. Phys. 116, 1328, 2018), the last good to 8%. The cores are frozen, so their polarisation is left out. The atoms described are any H, any hydroxyl's O, the nearest metal to any H on metal and, where electrons are trapped, the nearby metal or pair of metals whose spheres gain most s electrons in r²SCAN. Beside an H, those must also match the metals that hold the electrons in our DFT code. If that leaves no O or no metal, the most changed one is added, which is that within 4 Å whose 1s level the defect moves most, up or down. In, Ga and Zn count as bonded to O within 2.65, 2.35 and 2.5 Å, and to H within 2.45, 2.2 and 2.25, and H to O within 1.3.", "film's_making": "The film is modelled by 8 cubic, periodic and stoichiometric cells of 180 atoms, with no surface and no hydrogen of their own. A learned potential cooled each from a melt, at 10 K/ps from 1,900 to 700 K, at no pressure. r²SCAN relaxed the cells to zero pressure, though a cube keeps a shear stress of about 1 GPa, and aged them: it put a vacancy (neutral, and +2) or a proton at each O, or a hydride beside each metal atom, relaxed, undid that and relaxed again, and kept any form that was over 0.04 eV lower with no O–O or metal–metal bond. A wider search can still find lower ones. A sputtered or ALD film isn't made so, and its structure may differ.", "known_errors": "Against PySCF's r²SCAN with all electrons in 11 small molecules, the gradients at In, Ga and Zn were on average 10 to 12% too small with the usual potentials, and 2 to 4% with semicore ones, which free the next s and p shells. With either they were about 4% too small at O, and 3% too large at H. In four cells of amorphous InGaZnO₄, semicore potentials raised In's by 10%, Ga's by 9% and Zn's by 4%. No value here is corrected for that. In five defects' cells with the usual potentials, a cutoff of 600 eV or four k-points moved an element's in r²SCAN by under 1% on average. No larger cell was tried, and no second code has repeated a film.", "lab_check": "Against seven measured couplings of Zn, Ga and O in crystalline oxides and hydroxides, r²SCAN's median miss was 20%, which misses our bar of 15%, LAK's 20% and HSE06's 18%. r²SCAN's were 20 to 26% too small at three Ga, 43% at the one Zn, and up to 17% too large at three O. With semicore potentials, which we tried afterwards, its median miss was 18%. We found none at In or H, or in a film.", "series": "Quadrupole couplings: oxygen vacancies in amorphous Ga₂O₃", "cell": {"name": "cell 3, site 144", "atoms_with_no_defect": "Ga72 O108", "side_Å": 12.74, "film's_density_g/cm³": 5.26}, "charge": "+2", "metals_about_the_vacant_site_in_the_perfect_film": "Ga3", "atoms_within_4_Å_of_the_defect_or_described_below,_by_their_numbers_in_this_cell,_xyz_in_Å": "the vacant site: 0.00 0.00 0.00; Ga 58: -0.83 0.73 1.76; O 153: 0.04 -0.85 2.02; Ga 41: 1.66 -1.33 1.10; O 113: -0.51 2.28 0.78; O 127: 2.21 -1.26 -0.68; O 159: -2.71 -0.43 -0.40; Ga 25: -2.34 0.60 -1.78; O 126: -0.85 0.95 -2.83; O 150: 2.47 0.17 1.90; O 123: 2.29 1.07 -1.88; Ga 18: 0.93 0.49 -2.99; O 89: -1.43 -2.90 -0.77; O 97: -2.62 0.48 2.08; O 103: 0.76 -3.08 1.24; O 87: 0.14 1.54 3.14; O 88: 0.88 -1.36 -3.13; O 155: 2.35 2.51 0.82; Ga 20: -0.97 3.31 -0.79; O 72: -2.79 2.20 -0.85; Ga 67: 2.36 2.68 -0.96; Ga 29: 1.99 -2.46 -2.10; O 149: 0.75 3.36 -1.64; Ga 62: -3.14 -2.21 -0.24; Ga 10: -3.54 1.39 0.75; Ga 11: -0.37 -2.36 3.08; Ga 56: 3.73 -0.13 -1.21; Ga 60: 1.05 3.23 2.07", "about_this_form": ["This form is a minimum in r²SCAN, but not in HSE06. Relaxing it in HSE06 in our DFT code led to another structure, with a move of 0.6 Å. All values here, HSE06's included, are at r²SCAN's structure.", "A wider search in r²SCAN has since found a lower form at this site and charge.", "The film doesn't go back once this defect is undone, so its changes include a lasting rearrangement."], "nuclei": [{"nucleus": "¹⁷O of atom 159", "is": "the most changed O within 4 Å", "neighbours_(and_how_many_O_each_metal_has)": "Ga at 1.76 Å (4 O), Ga at 1.84 Å (4 O), Ga at 2.31 Å (5 O)", "from_the_defect_Å": 2.77, "in_the_perfect_film": "Ga at 1.76 Å (4 O), Ga at 1.80 Å (4 O)", "moved_from_there_Å": 0.58, "in_the_perfect_film_in_r²SCAN": {"C_Q_MHz": -5.66, "η": 0.63}, "C_Q_MHz": {"r²SCAN": -4.7, "LAK": -4.38, "HSE06": -4.91}, "η": {"r²SCAN": 0.89, "LAK": 0.86, "HSE06": 0.88}}, {"nucleus": "⁷¹Ga of atom 25", "is": "the most changed metal within 4 Å", "neighbours": "O at 1.76, 1.83, 1.86 and 1.90 Å; nearest metal Ga at 2.71 Å", "from_the_defect_Å": 3.0, "in_the_perfect_film": "O at 1.76, 1.81, 1.85 and 1.91 Å; nearest metal Ga at 2.97 Å", "moved_from_there_Å": 0.35, "in_the_perfect_film_in_r²SCAN": {"C_Q_MHz": 20.2, "η": 0.88}, "C_Q_MHz": {"r²SCAN": -24.8, "LAK": -24.9, "HSE06": -26.1}, "η": {"r²SCAN": 0.28, "LAK": 0.28, "HSE06": 0.29}}], "other_atoms_within_4_Å": {"columns": "the atom (and its neighbours), its distance from the defect in Å, C_Q in MHz in the perfect film in r²SCAN, the same here in r²SCAN, LAK and HSE06, and η here in r²SCAN", "rows": ["Ga 58 (4 O, was 5 O) 2.07 15.5 24.7 24.7 25.6 0.42", "O 153 (Ga3, was Ga4) 2.19 -3.10 6.90 6.61 7.01 0.50", "Ga 41 (5 O) 2.39 -16.1 20.6 20.7 21.2 0.17", "O 113 (Ga3) 2.46 3.48 4.41 4.17 4.57 0.84", "O 127 (Ga3, was Ga4) 2.63 3.40 6.32 5.98 6.47 0.54", "O 126 (Ga3) 3.11 6.07 5.85 5.56 6.01 0.59", "O 150 (Ga3) 3.12 5.47 4.92 4.71 5.03 0.68", "O 123 (Ga3) 3.15 3.86 5.51 5.15 5.71 0.77", "Ga 18 (4 O, was 5 O) 3.17 13.8 -12.5 -12.4 -13.0 0.64", "O 89 (Ga3) 3.33 4.84 4.67 4.37 4.80 0.14", "O 97 (Ga3) 3.39 6.48 6.59 6.28 6.73 0.23", "O 103 (Ga4, was Ga3) 3.40 5.32 3.75 3.60 3.82 0.71", "O 87 (Ga4) 3.50 2.23 2.78 2.63 2.84 0.51", "O 88 (Ga3) 3.52 5.95 6.04 5.61 6.27 0.09", "O 155 (Ga3) 3.53 6.13 6.80 6.42 6.97 0.21", "Ga 20 (5 O) 3.54 -16.9 -11.4 -11.6 -11.8 0.89", "O 72 (Ga4) 3.65 2.34 2.04 1.91 2.13 0.36", "Ga 67 (4 O) 3.69 17.2 -15.5 -15.6 -16.0 0.94", "Ga 29 (4 O, was 5 O) 3.80 -27.8 24.3 24.2 24.7 0.53", "O 149 (Ga3) 3.81 6.58 6.10 5.77 6.27 0.11", "Ga 62 (4 O) 3.84 23.8 33.2 33.3 33.9 0.21", "Ga 10 (5 O, was 4 O) 3.88 12.7 16.8 17.0 17.3 0.26", "Ga 11 (5 O, was 4 O) 3.90 28.0 31.9 32.0 32.6 0.25", "Ga 56 (5 O) 3.92 13.2 9.9 10.0 10.2 0.86", "Ga 60 (6 O, was 5 O) 3.98 22.3 17.8 18.1 18.2 0.27"]}, "run_times": ["r²SCAN ground state, with core levels and field gradients, in VASP, 2 runs (179 to 180 atoms): 405 to 475 s each on 16 vCPUs (AMD EPYC, Intel Xeon).", "LAK ground state, with core levels and field gradients, in VASP (179 atoms): 544 s on 16 vCPUs (Intel Xeon).", "HSE06 ground state, with core levels and field gradients, in VASP (179 atoms): 3,668 s on 16 vCPUs (AMD EPYC)."]}